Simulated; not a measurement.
{"formula": "Rb2MnH5", "space_group": "P4/mmm", "property": "electric field gradients and quadrupole couplings", "method": {"name": "r²SCAN", "program": "dft", "known_error": "In our tests on 74 crystals, none a known magnet or with a U, 83 quadrupole couplings lay typically 10% from the measured ones, but small ones can be far off, and in four salts with nearly degenerate d orbitals Fe's Mössbauer splittings were mostly 1.6 to 3 times too large."}, "notes": ["The gradients are for atoms at rest. Vzz is the tensor's principal value of largest size. A coupling is the size of eQVzz/h, for the isotope's tabulated quadrupole moment Q (Stone, IAEA, INDC(NDS)-0833, 2021). A site's number counts its element's sites in the structure's order.", "The gradients are those of the magnetic state, whose order, uneven filling of the orbitals or slight distortion can give a site a gradient or an asymmetry that the structure's symmetry forbids. Where it makes a site's atoms differ, the largest is given. An NQR line leaves out the hyperfine field of that order, which would split it.", "Our tests had no ²H.", "The remaining notes are on the crystal's structure and ground state.", "r²SCAN can choose the wrong magnetic order, or give one to a crystal that really has none."], "caution": "The crystal's structure or ground state is in some doubt; see the notes after the results.", "structure": {"cell": {"a": 6.038, "c": 4.01}, "sites": [["Rb", "2e", 0, 0.5, 0.5], ["Mn", "1a", 0, 0, 0], ["H", "1b", 0, 0, 0.5], ["H", "4j", 0.1987, 0.1987, 0]], "relaxed_in": "r²SCAN", "starting_structure": "a calculated one, made by putting other elements into a structure from the Materials Project or the Crystallography Open Database and relaxing it with the learned potential PET-OMat"}, "values": {"sites": {"Rb": {"Vzz_1e21_V_per_m2": 8.48, "asymmetry": 0.51, "isotope": "87Rb", "quadrupole_coupling_size_MHz": 27.4, "highest_NQR_line_MHz": 14.3}, "Mn": {"Vzz_1e21_V_per_m2": 1.19, "asymmetry": 0.0, "Vzz_axis": "along c", "isotope": "55Mn", "quadrupole_coupling_size_MHz": 9.46, "highest_NQR_line_MHz": 2.84}, "H1": {"Vzz_1e21_V_per_m2": 0.32, "asymmetry": 0.0, "isotope": "2H", "quadrupole_coupling_size_MHz": 0.022, "highest_NQR_line_MHz": 0.017}, "H2": {"Vzz_1e21_V_per_m2": 0.67, "asymmetry": 0.02, "isotope": "2H", "quadrupole_coupling_size_MHz": 0.046, "highest_NQR_line_MHz": 0.035}}}, "ground_state": {"method": "r²SCAN", "program": "dft", "energy_above_hull_meV_per_atom": 16, "magnetic_order": "antiferromagnetic"}, "notes_on_the_results": {"notes": ["By Löwdin's projections, Mn's d orbitals hold 5.36 electrons, and dxy + dx²−y² − (dxz + dyz)/2 − dz² is −0.23, with z along the axis of Vzz. These counts move charge from anions to cations, so they compare only between sites with like neighbours, and to about 0.03 electron. A positive imbalance makes Vzz more positive, but uneven p orbitals, which aren't counted, often outweigh it.", "The remaining notes are on the crystal's structure and ground state.", "Without a U, the gap in r²SCAN of a compound with moments on an open d shell can be several times too narrow."]}, "run_times": {"this_property": ["r²SCAN single point with electric field gradients (16 atoms, 150 k-points, spin-polarised): 27 s on 4 vCPUs (Intel Xeon).", "r²SCAN single point (16 atoms, 150 k-points, spin-polarised): 33 s on 4 vCPUs (Intel Xeon).", "Together these used 4.0 vCPU-minutes."]}}